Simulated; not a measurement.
{"formula": "Ba2P6O17", "space_group": "P2_1", "property": "surface energy and band edges", "of": {"face": "(1 0 0)", "termination": "O (out of PO2), with P (out of PO) at 0.38 Å, O (out of PO) at 0.57 Å, O at 0.71 Å, PO (out of PO2) at 0.88 Å and O at 1.02 Å beneath it as cut"}, "method": {"name": "r²SCAN on a slab", "program": "dft"}, "notes": ["The cut isn't flat, but goes round some atoms.", "The cut breaks 16.0 Ba–O (2.69 to 3.28 Å) and 2.0 P–O (1.65 Å) bonds per nm², for the two new faces together.", "The slab is bare and stoichiometric. A learned potential (PET-OMat) chose its cut and starting positions, from which r²SCAN relaxed it, with its middle held.", "The remaining notes are on the crystal's structure and ground state.", "The gap in r²SCAN is typically 20 to 30% too narrow, by our tests."], "caution": "Some of these results are doubtful; see the notes after them.", "values": {"surface_energy_J_per_m2": null, "ionisation_energy_eV": null, "electron_affinity_eV": null}, "structure": {"cell": {"a": 7.388, "b": 13.424, "c": 7.46, "beta": 105.64}, "sites": [["Ba", "2a", 0.1148, 0, 0.2639], ["Ba", "2a", 0.163, 0.2163, 0.7048], ["P", "2a", 0.009, 0.7818, 0.8253], ["P", "2a", 0.0643, 0.4972, 0.2775], ["P", "2a", 0.3864, 0.6918, 0.8448], ["P", "2a", 0.3905, 0.4778, 0.8564], ["P", "2a", 0.3994, 0.7827, 0.4983], ["P", "2a", 0.4789, 0.4688, 0.2765], ["O", "2a", 0.0383, 0.3805, 0.3032], ["O", "2a", 0.0188, 0.2998, 0.9891], ["O", "2a", 0.0595, 0.5474, 0.4532], ["O", "2a", 0.0618, 0.0365, 0.8984], ["O", "2a", 0.0813, 0.1991, 0.2996], ["O", "2a", 0.2039, 0.821, 0.4327], ["O", "2a", 0.2272, 0.4104, 0.7952], ["O", "2a", 0.2374, 0.7727, 0.8556], ["O", "2a", 0.2759, 0.5082, 0.2533], ["O", "2a", 0.2939, 0.5879, 0.8676], ["O", "2a", 0.3691, 0.0316, 0.6132], ["O", "2a", 0.3971, 0.6903, 0.6374], ["O", "2a", 0.4319, 0.2077, 0.0205], ["O", "2a", 0.4638, 0.9859, 0.2433], ["O", "2a", 0.4726, 0.3598, 0.3478], ["O", "2a", 0.4964, 0.4574, 0.0725], ["O", "2a", 0.4905, 0.2532, 0.6297]], "relaxed_in": "r²SCAN", "starting_structure": "a calculated one from the Materials Project", "slab": {"atoms": 150, "thickness_A": 21.3, "surface_cell": {"a": 7.46, "b": 13.42, "gamma": 90.0}}}, "ground_state": {"method": "r²SCAN", "program": "dft", "energy_above_hull_meV_per_atom": 0, "magnetic_order": "none"}, "notes_on_the_results": {"notes": ["More than 3.5 Å below the face, neighbouring atoms move 0.6 Å against each other as the slab relaxes, so it may no longer be a piece of this crystal. So its figures are unreliable, and none is given as a value.", "The remaining notes are on the crystal's structure and ground state.", "Learned potentials relaxed some other structures of this formula and put them higher, and DFT didn't calculate them, so one may still be lower."], "on_the_method": {"known_error": "None applies, since it gives no value."}}, "run_times": {"this_property": ["The learned potential PET-OMat, first guess at the structure, which DFT may not use (50 atoms): 13 s on 4 vCPUs (Intel Xeon).", "The learned potential PET-OMat, screening and relaxations of candidate slabs, 6 runs: from 5.1 min (at most 128 atoms, 1 face) to 21 min (at most 200 atoms, 7 faces) on 16 vCPUs, summing to 66 min.", "r²SCAN relaxation in a fixed cell, 7 runs (cell with vacuum): from 1.8 min (150 atoms, 4 k-points, 10 steps) to 5.8 min (150 atoms, 6 k-points, 10 steps) on 16 vCPUs, summing to 23 min.", "r²SCAN single point, 24 runs: from 15 s (100 atoms, 2 k-points, cell with vacuum) to 12 min (200 atoms, 32 k-points, cell with vacuum) on 16 vCPUs, summing to 57 min.", "r²SCAN single point with band energies, 4 runs: from 12 s (50 atoms, 12 k-points, bands at 1 k-point) to 6.0 min (150 atoms, 6 k-points, bands at 14 k-points, cell with vacuum) on 16 vCPUs, summing to 15 min.", "HSE06 single point (50 atoms, 12 k-points): 32 s on 32 vCPUs (AMD EPYC).", "HSE06 single point, 2 runs (100 atoms, 2 k-points, cell with vacuum): 74 s to 1.7 min each on 16 vCPUs (AMD EPYC).", "Together these used 44 vCPU-hours.", "These runs were for 7 cuts of its faces together."]}}